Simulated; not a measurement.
{"formula": "Ca2Cr2O7", "space_group": "C2/m", "property": "refractive index and optical absorption", "method": {"name": "r²SCAN+U by independent particles, moved to HSE06's gap, without excitons, local fields, phonons or spin–orbit coupling", "program": "dft", "known_error": "We have no test on magnets, and in our tests on 54 other crystals with direct gaps over 1.2 eV, it missed the refractive index measured below the gap by 3% on average."}, "notes": ["HSE06 can hold up moments and open a false gap in a compound that is really a metal, as many with one d electron or a mixed valence are.", "The onsets share the error of HSE06's gap. In our tests on 44 magnetic insulators of 3d metals, HSE06 missed the measured gap, mostly an edge of absorption, by 0.7 eV on average, and was usually too wide.", "The remaining notes are on the crystal's structure and ground state.", "r²SCAN+U can choose the wrong magnetic order, or give one to a crystal that really has none."], "caution": "Some of these results are doubtful; see the notes after them.", "values": {"refractive_index_at_long_wavelengths": 2.3, "electronic_permittivity": 5.27, "refractive_index_at_589_nm": 3.1, "refractive_index_at_589_nm_by_polarisation": {"along b": 2.11, "at 24° from c": 2.17, "at 12° from a": 4.44}, "birefringence_at_long_wavelengths": 0.841, "birefringence_at_589_nm": 2.328, "abbe_number": null, "onset_of_direct_absorption_at_1_per_μm_eV": 2.22, "onset_above_band_gap_eV": 0.1, "onset_of_direct_absorption_at_10_per_μm_eV": 2.37, "direct_absorption_at_589_nm_per_μm": 0, "efficiency_of_an_ideal_solar_cell_0.5_μm_thick_by_direct_absorption_percent": 15.3}, "structure": {"cell": {"a": 7.112, "b": 9.314, "c": 4.917, "beta": 101.72}, "sites": [["Ca", "4g", 0, 0.3068, 0], ["Cr", "4i", 0.2229, 0, 0.4102], ["O", "2c", 0, 0, 0.5], ["O", "4i", 0.3817, 0, 0.7135], ["O", "8j", 0.2365, 0.1493, 0.2227]], "relaxed_in": "r²SCAN+U (U = 1 eV on Cr)", "starting_structure": "a calculated one from the Alexandria database"}, "ground_state": {"method": "r²SCAN+U", "program": "dft", "energy_above_hull_meV_per_atom": 91, "magnetic_order": "antiferromagnetic"}, "notes_on_the_results": {"notes": ["Every transition is moved up by 1.72 eV, which makes the least direct gap 2.19 eV, as in HSE06. The band gap in HSE06 is 2.12 eV, and without phonons nothing is absorbed between the two.", "The transition across r²SCAN+U's least direct gap is forbidden or nearly so: its Kane energy 2|p|²/m is under 0.01 eV. No transition at that point up to 3.0 eV higher has a mean Kane energy of 1 eV.", "Some polarisation reaches 1 per μm at 2.19 eV, and at 2.30 eV all of them do, a spread of 0.11 eV. The first polarisation lies along b and the last at 22° from c, 90° apart.", "Up to 9 eV, the mean ε₂, smoothed by 0.1 eV, has peaks of 21 at 2.5 eV, 0.55 at 3.5 eV, 2.1 at 4.7 eV and 4.0 at 5.7 eV.", "The mean index rises by 0.4851 from 656 to 486 nm, for an Abbe number of 4.4, which doesn't count, since the crystal absorbs at or near those wavelengths.", "Sunlight (AM1.5G) offers 12.0 mA/cm² above the band gap of 2.12 eV, of which a film 500 nm thick on a mirror, with no reflection at its front, absorbs 9.1 by direct transitions. With only the radiative loss of a perfect absorber with that gap, a film's efficiency would be 15.3%. That is as uncertain as the absorption near the edge.", "The shift exceeds the gap that it corrects, so the strength of the absorption near the edge is uncertain. Where that absorption is strong, the index is uncertain too, even at long wavelengths. In a magnet one shift for all transitions is crude, and those within an ion's own shell, which colour many such crystals, are missing. Its magnetic order, with its orbitals, has less symmetry than the given structure, and so adds to any difference between polarisations. Domains, or warmth, would average that part out.", "The remaining notes are on the crystal's structure and ground state.", "Another structure of this formula, one built by analogy with a form of Ca₂V₂O₇, in space group P-1, lies 36 meV per atom below the crystal.", "In its magnetic order, a distortion shifts atoms by up to 0.01 Å, which is averaged out in the structure that is given.", "In our tests on oxides of tetravalent or pentavalent Cr, so narrow a gap in r²SCAN with a U was typically a quarter of HSE06's. So it may be several times too narrow, though the only one that we could set against measurement was too wide."]}, "run_times": {"this_property": ["HSE06 single point with band energies (22 atoms, 3×3×3 k-mesh, bands at 5 k-points, spin-polarised): 67 s on 16 vCPUs (AMD EPYC).", "r²SCAN+U single point with independent-particle optics (22 atoms, 160 k-points, 198 bands, k·p interpolation between the k-points, spin-polarised): 2.8 min on 16 vCPUs (AMD EPYC).", "r²SCAN+U single point with independent-particle optics (22 atoms, 160 k-points, 1 k-point for the optics, 66 empty bands, spin-polarised): 75 s on 16 vCPUs (AMD EPYC).", "Together these used 83 vCPU-minutes."]}}